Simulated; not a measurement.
{"property": "capture of carriers at a defect's level", "host": "Hf₀.₅Zr₀.₅O₂ in hafnia's polar orthorhombic form, with Hf and Zr in alternate (001) planes", "formula": "HfZrO4", "space_group": "Pc", "defect": "Al on a site of Zr next to Al on a site of Zr", "symbol": "Al_Zr–Al_Zr", "level": "(-1/-2)", "method": "Every value is calculated by DFT, and not measured, in our plane-wave PAW DFT code. Each is under its method's name: the screened hybrid HSE06; DD-r²SCAN, which is r²SCAN with a share of 1/ε∞ = 0.205 of unscreened exact exchange; the middle-range hybrid HISS; or plain r²SCAN, whose gap is too narrow. The cell has 144 sites, on r²SCAN's lattice, with one mean-value k-point and smooth cutoffs centred on 510 eV (HSE06 and HISS) and 540 eV (DD-r²SCAN and r²SCAN). Each charge's start came from a search of many sites, shapes and spins in r²SCAN and HSE06, on an earlier build. HSE06 relaxed those starts. To find two states that a downhill path joins, one charge's structure is then given the other charge and relaxed. Each method relaxed both states at those spins, and followed each along the line through the minima, with closed shells kept unpolarised. Lower electronic states were searched for at both minima's structures, and not at the other points. The points take a looser SCF tolerance than the default, which moved a test's energy by under 0.2 meV. Where the carrier leaves its orbital on the defect, the difference of the two curves is extended as a straight line. Levels have Kumagai and Oba's correction (Phys. Rev. B 89, 195205), and count from that method's own band edges. The ions beyond the cell are added, as a second vibration that a point charge displaces, to the relaxation energies, Huang–Rhys factors, light, barriers and cross-sections. Cross-sections follow Alkauskas, Yan and Van de Walle (Phys. Rev. B 90, 075202), on each method's anharmonic curves. All take HSE06's electron–phonon coupling with the bands within 26 meV of the edge, uncorrected for the cell's charge, and a point charge's Sommerfeld factor at HSE06's harmonic mean mass. That analysis is by our own code. There is no spin–orbit coupling, dispersion term, vibrational entropy or narrowing of the gap by vibrations.", "lab_check": {"result": "This kind missed most of the marks that were set before it was compared with measurements. Only its levels passed. The figures are HSE06's, mostly for Si, Ge and GaN, and no gate oxide or silicon nitride was checked.", "levels": "Passed in HSE06 and DD-r²SCAN, and missed in the other two. 55 of 57 were found, and missed by 0.13 eV on average (10% of the gap), and by up to 0.67. DD-r²SCAN's missed by 0.13, HISS's by 0.18 and r²SCAN's by 0.28. Differences within a host missed by 0.14 eV, which is 90% of their mean size, though those over 0.2 eV had the right sign in 93% of pairs. The only three in oxides (Ga₂O₃ and ZnO) were all about 0.4 eV too shallow (34 to 71% of their depth). HSE06's gaps of GaN and AlN are 8% too narrow, and the other hybrids' 5 to 16% too wide. Oxides' gaps may be further off.", "relaxation_energies": "Missed. 20 were too large by 0.17 eV on average (53% of the measured mean), as an offset and not a factor, and the other hybrids' were larger still. In GaN about 0.07 eV of that comes from how the measured ones are defined. Changes within a host were good to 28%, and those over 0.1 eV had the right sign in 96% of pairs. Ten phonon energies were 37% too low, largely as they leave out the ions beyond the cell.", "light": "Missed. All 16 energies were too low, by 0.45 eV on average (17%; DD-r²SCAN's missed by 12% and HISS's by 11%) and by up to 1.3 in ZnO, though changes over 0.2 eV within a host all had the right sign. Ten widths in GaN were within 11% on average, but their order was unreliable.", "cross_sections": "Missed badly. 30 of 44 got a value. The 16 that release under three times their relaxation energy were off by a median factor of 10, and by up to 10⁵. The other 14 were off by a median factor of about 6,000, and by up to 10¹⁰ or more, nearly all too low, as were all 7 at attractive centres.", "barriers": "Missed. The cross-sections' own had a value for only 11, which missed by 0.02 eV on average, or as much as their size. Of the 16 classical barriers on the curves, 8 were under 0.1 eV, and the rest were 0.12 to 2.3 eV. So a high barrier or a small cross-section here doesn't show that the real capture is slow."}, "known_error": "A random sample, of 69 levels of 25 defects, was repeated in HSE06 in a cell about twice as large, at one k-point. In gaps over 2 eV the levels moved by 0.3% of the gap on average, the relaxation energies by 1.5% of their mean and the barriers by 5% of theirs. In narrower gaps those were 1.3%, 7% and 27%, the last mostly in a few cases. Cross-sections typically moved under twofold, but at worst by over 10⁵ (in Ge). By the later, fuller set of those repeats, about one in nine distances between the minima, and one in seven Huang–Rhys factors, moved by 10% or more. Searching 26 crossings in all coordinates changed their barriers by about 20% of their mean, and lowered 5 by over 0.1 eV. In a small cell, VASP's HSE06 repeated 172 sums of the two relaxation energies to 0.3% of their mean in the wider gaps, and to 0.5% in the narrower. In one more it ended in another electronic state, and was 55% higher. A barrier that rests on an extended curve is rough. Searching 61 defects again, with three times the random moves, found a lower state at 7 of their 183 stable charges (4%).", "definitions": "Q is the mass-weighted distance along the straight line from the higher charge's minimum (x = 0) to the lower's (x = 1). A charge's relaxation energy is its energy at the other's structure above its own minimum. Its phonon energy is from the cell's curvature along Q about that minimum, and its Huang–Rhys factor counts the phonons in its relaxation. A barrier on the curves is the least classical energy at which the two states meet, with the carrier at its band's edge. Tunnelling or a crossing off the line can make a real activation energy far lower, and a repulsive centre's field adds to it. Marcus's is (released − λ)²/4λ, for the mean relaxation energy λ, where the two are within twofold. A capture is inverted if it releases more than the final charge's relaxation energy. Light's energies are vertical ones, between the level and that band's edge. They're given where they lie in the gap and both charges keep the carrier on the defect, and don't show that it glows. A width is at half height, for a Gaussian. It takes one vibration along the line for all those in the cell, and so is narrower than they would give wherever soft and stiff ones both take part. A cross-section is for direct capture by many phonons alone, into one final structure, and is the coefficient over √(3kT/m), with the density-of-states mass. It leaves out capture through excited or hydrogen-like states, other vibrations, Auger capture and light, so a real one can be far larger. The carrier is taken to be in its band, though many oxides trap holes by themselves. A host's atom between the sites, with an empty site beside it, has sometimes just swung aside by about 1 Å, with its bonds whole. A small v is a vacancy.", "notes_with_values_in_HSE06_unless_they_name_another_method": ["In this host HSE06 traps a hole with no defect, about 0.35 eV from its band's edge. So a defect binds one only by as much as its level is deeper than that.", "Some of these results are doubtful; see the notes after them."], "band_gap_eV": {"HSE06": 5.62, "DD-r²SCAN": 6.33, "HISS": 6.49, "r²SCAN": 4.47}, "level_above_valence_band_eV": {"HSE06": 1.51, "DD-r²SCAN": 1.94, "HISS": 2.1, "r²SCAN": 0.84}, "distance_between_the_minima_u½Å": {"HSE06": 4.13, "DD-r²SCAN": 4.2, "HISS": 4.27, "r²SCAN": 3.78}, "longest_move_of_an_atom_Å": {"HSE06": 0.41, "DD-r²SCAN": 0.39, "HISS": 0.4, "r²SCAN": 0.38}, "part_of_each_relaxation_energy_from_ions_beyond_the_cell_eV": 0.29, "states": [{"charge": -1, "net_spin_μB": 1, "structure_in_HSE06": "One Al lies on a 7-fold site of Zr, with 5 O at 1.86 to 2.21 Å. One Al lies 0.38 Å from a 7-fold site of Zr, with 6 O at 1.87 to 2.04 Å. Those two atoms are 4.00 Å apart.", "relaxation_is_a_rough_one_from_an_extended_curve_in": "r²SCAN", "relaxation_energy_eV": {"HSE06": 1.47, "DD-r²SCAN": 1.61, "HISS": 1.84, "r²SCAN": 1.31}, "phonon_energy_meV": {"HSE06": 30, "DD-r²SCAN": 30, "HISS": 31, "r²SCAN": 28}, "Huang_Rhys_factor": {"HSE06": 44.0, "DD-r²SCAN": 48.0, "HISS": 54.0, "r²SCAN": 39.0}}, {"charge": -2, "net_spin_μB": 0, "structure_in_HSE06": "One Al lies 0.35 Å from a 7-fold site of Zr, with 6 O at 1.87 to 2.22 Å. One Al lies on a 7-fold site of Zr, with 6 O at 1.89 to 2.11 Å. Those two atoms are 3.51 Å apart.", "relaxation_energy_eV": {"HSE06": 1.81, "DD-r²SCAN": 1.84, "HISS": 1.91, "r²SCAN": 1.61}, "phonon_energy_meV": {"HSE06": 34, "DD-r²SCAN": 33, "HISS": 33, "r²SCAN": 35}, "Huang_Rhys_factor": {"HSE06": 49.0, "DD-r²SCAN": 51.0, "HISS": 53.0, "r²SCAN": 42.0}}], "electron_capture": {"reaction": "Al_Zr–Al_Zr(-1) + e⁻ → Al_Zr–Al_Zr(-2)", "centre": "repulsive", "energy_released_eV": {"HSE06": 4.11, "DD-r²SCAN": 4.39, "HISS": 4.4, "r²SCAN": 3.63}, "Marcus's_barrier_eV": {"HSE06": 0.93, "DD-r²SCAN": 1.03, "HISS": 0.85, "r²SCAN": 0.81}, "emitted_light_eV": {"HSE06": 2.3, "DD-r²SCAN": 2.55, "HISS": 2.49, "r²SCAN": 2.02}, "its_width_at_0_K_eV": {"HSE06": 0.58, "DD-r²SCAN": 0.57, "HISS": 0.58, "r²SCAN": 0.56}, "absorbed_light_that_frees_the_carrier_eV": {"HSE06": 5.58, "DD-r²SCAN": 6.0, "HISS": 6.23}, "direct_multiphonon_cross_section_at_300_K_cm²": {"HSE06": "under 1e-24", "DD-r²SCAN": "under 1e-24", "HISS": "under 1e-24", "r²SCAN": "under 1e-24"}, "in_HSE06": {"coupling_eV_per_u½Å": 0.0082, "coupling_taken_at": "Al_Zr–Al_Zr(-1)", "Sommerfeld_factor_at_300_K": 0.015}}, "hole_capture": {"reaction": "Al_Zr–Al_Zr(-2) + h⁺ → Al_Zr–Al_Zr(-1)", "centre": "attractive", "energy_released_eV": {"HSE06": 1.51, "DD-r²SCAN": 1.94, "HISS": 2.1, "r²SCAN": 0.84}, "barrier_rests_on_an_extended_curve_in": "HSE06, DD-r²SCAN, HISS and r²SCAN", "barrier_on_the_curves_eV": {"HSE06": 0.0, "DD-r²SCAN": 0.01, "HISS": 0.02, "r²SCAN": 0.06}, "Marcus's_barrier_eV": {"HSE06": 0.0, "DD-r²SCAN": 0.01, "HISS": 0.01, "r²SCAN": 0.07}, "emitted_light_eV": {"DD-r²SCAN": 0.33, "HISS": 0.26}, "absorbed_light_that_frees_the_carrier_eV": {"HSE06": 3.32, "DD-r²SCAN": 3.78, "HISS": 4.01, "r²SCAN": 2.44}, "doubts_on_the_cross_section": "A value over 1.7e-14 cm² passes what s-wave scattering allows at 300 K, so it only shows that the capture is very fast.", "direct_multiphonon_cross_section_at_300_K_cm²": {"HSE06": 8.2e-13, "DD-r²SCAN": 5.7e-13, "HISS": 5.8e-13, "r²SCAN": 1e-13}, "its_range_among_the_hybrids_in_decades": 0.2, "in_HSE06": {"coupling_eV_per_u½Å": 0.029, "coupling_taken_at": "Al_Zr–Al_Zr(-1)", "Sommerfeld_factor_at_300_K": 18.0, "coefficient_at_300_K_cm³_per_s": 6.1e-06, "cross_section_cm²": {"150 K": 1.9e-12, "450 K": 4.8e-13}, "its_activation_energy_near_300_K_eV": -0.03}}, "agreement_between_methods": {"the_level_lies": {"in the gap's lower half": "HSE06, DD-r²SCAN, HISS and r²SCAN"}, "the_lower_barrier_on_the_curves_is": {"the hole's": "HSE06, DD-r²SCAN, HISS and r²SCAN"}, "the_electron's_capture_is": {"inverted": "HSE06, DD-r²SCAN, HISS and r²SCAN"}, "the_hole's_capture_is": {"inverted": "HSE06, DD-r²SCAN and HISS", "not inverted": "r²SCAN"}, "range_of_λ_among_the_hybrids_as_percent_of_its_mean": 13}, "atoms_in_HSE06": {"orbital_that_takes_the_carrier": "By Löwdin's projections at x = 0.5 and one k-point, which can make like atoms differ, it has 62% on O3 (mostly p), 17% on O10 (mostly p) and 7% on O2 (mostly p), and 2% on the half of the atoms that is furthest from the defect.", "bonds_and_near_distances_that_change_most_Å_from_-1_to_-2": ["O3–Al1 2.739 → 2.020", "O3–O10 2.25 → 2.63", "O1–Al1 1.860 → 2.101", "O13–Hf1 2.315 → 2.549", "O7–Al2 1.931 → 2.113", "Hf1–O3 2.216 → 2.088", "Zr1–O2 2.295 → 2.187"], "columns": "atom | place at x = 0, in Å from the defect's middle | move to x = 1, in Å | moments at x = 0 and 1, in μB | Bader charges likewise", "nearest_atoms": ["Al1 | 1.46 1.36 -0.02 | -0.25 -0.19 -0.06 | 0.01 0.00 | 2.58 2.58", "Al2 | -1.46 -1.36 0.02 | 0.08 0.18 -0.08 | 0.01 0.00 | 2.59 2.58", "O1 | 2.74 2.34 0.92 | -0.05 -0.03 -0.03 | 0.00 0.00 | -1.50 -1.45", "O2 | 2.17 -0.10 -0.93 | 0.11 -0.04 0.01 | 0.03 0.00 | -1.50 -1.49", "O3 | -0.68 -0.03 -1.01 | 0.32 0.21 0.14 | 0.70 0.00 | -1.00 -1.56", "O4 | 0.85 0.42 1.47 | 0.01 -0.02 0.11 | 0.00 0.00 | -1.48 -1.47", "O5 | -1.79 -0.29 1.58 | 0.00 0.03 -0.03 | 0.00 0.00 | -1.47 -1.48", "O6 | 0.57 2.37 -1.39 | 0.03 0.10 -0.01 | 0.01 0.00 | -1.51 -1.49", "O7 | -2.53 -2.60 1.06 | 0.01 0.01 -0.01 | 0.00 0.00 | -1.46 -1.43", "O8 | 0.01 -2.26 0.90 | 0.03 0.03 -0.01 | 0.00 0.00 | -1.48 -1.47", "O9 | -2.14 -2.58 -1.41 | 0.07 0.08 -0.01 | 0.00 0.00 | -1.47 -1.47", "O10 | -2.91 -0.27 -0.92 | -0.04 0.01 0.00 | 0.20 0.00 | -1.31 -1.43", "O11 | 0.15 2.77 1.07 | -0.05 -0.05 -0.01 | 0.00 0.00 | -1.42 -1.41", "O12 | 3.22 2.58 -1.63 | 0.03 0.04 -0.05 | 0.00 0.00 | -1.35 -1.33", "Hf1 | -0.85 1.35 -2.74 | 0.07 -0.07 0.14 | 0.01 0.00 | 2.79 2.77", "Zr1 | 4.04 -1.20 -0.19 | 0.01 0.01 -0.01 | 0.00 0.00 | 2.73 2.73", "O13 | -2.47 2.40 -4.02 | -0.06 0.04 -0.03 | 0.00 0.00 | -1.39 -1.38"]}, "curves_in_HSE06": {"columns": "x | Q in u½Å | the cell's energy in eV above its own minimum, of Al_Zr–Al_Zr(-1) | of Al_Zr–Al_Zr(-2). Brackets mark a point that the curve leaves out, as one charge's electrons are changing their state there or before it, and a dash one that wasn't obtained.", "points": ["-1.06 | -4.39 | 2.623 | 6.884", "-0.81 | -3.33 | 1.421 | 5.129", "-0.55 | -2.27 | 0.622 | 3.689", "-0.30 | -1.23 | 0.173 | 2.560", "0.00 | 0.00 | 0.000 | 1.525", "0.25 | 1.03 | 0.103 | 0.885", "0.50 | 2.07 | 0.375 | 0.420", "0.75 | 3.10 | 0.757 | 0.117", "1.00 | 4.13 | (1.185) | 0.000", "1.28 | 5.30 | (1.539) | 0.225", "1.44 | 5.96 | – | 0.659", "1.60 | 6.61 | – | 1.477", "1.74 | 7.17 | – | 2.690"]}, "host_crystal": {"primitive_cell_Å": ["0.0000 5.0511 0.0000", "-0.0077 0.0000 5.0781", "5.2654 0.0000 -0.0080"], "supercell_matrix": [[-2, 1, -1], [1, -2, -1], [-1, -2, 1]], "nearest_image_Å": 12.5, "means_over_directions_in_r²SCAN": {"optical_permittivity": 4.88, "static_permittivity": 23.6, "mean_longitudinal_optical_phonon_meV": 83}, "masses_of_one_band_and_valley_in_HSE06": {"electron": {"density_of_states": 1.8, "harmonic_mean": 1.8}, "hole": {"density_of_states": 2.5, "harmonic_mean": 1.7}}}, "notes_on_the_results": {"notes_with_values_in_HSE06_unless_they_name_another_method": ["Al_Zr–Al_Zr(-1) is never the lowest charge (a negative U), by at least 0.32 eV: 0 and -2 are equal at 1.65 eV from the valence band's edge.", "This Al_Zr–Al_Zr(-2) lies 0.17 eV above the lowest that was found at that charge, and so is metastable. The level between the two charges' lowest states is at 1.34 eV from the valence band's edge.", "In HSE06 and DD-r²SCAN the carrier changes its orbital on the defect between the minima. The curves keep to one orbital, so barriers beyond that change are less sure."]}, "run_times": ["HSE06 relaxation and search for lower electronic states in our DFT code, 4 runs (144 atoms): 30 to 59 s each on one H100.", "HSE06 in our DFT code: both charges' relaxations, the points of both curves, and the searches for lower electronic states (144 atoms): 212 s on one H100.", "HSE06 relaxation of the perfect supercell, and band edges in the primitive cell, in our DFT code (144 atoms): 24 s on one H200.", "HSE06 electron–phonon couplings with the band edges in our DFT code (144 atoms): 164 s on one H100.", "DD-r²SCAN in our DFT code: both charges' relaxations, the points of both curves, and the searches for lower electronic states (144 atoms): 252 s on one H100.", "DD-r²SCAN relaxation of the perfect supercell, and band edges in the primitive cell, in our DFT code (144 atoms): 24 s on one H200.", "HISS in our DFT code: both charges' relaxations, the points of both curves, and the searches for lower electronic states (144 atoms): 266 s on one H100.", "HISS relaxation of the perfect supercell, and band edges in the primitive cell, in our DFT code (144 atoms): 34 s on one H200.", "r²SCAN in our DFT code: both charges' relaxations, the points of both curves, and the searches for lower electronic states (144 atoms): 1,215 s on 32 vCPUs (AMD EPYC 9755).", "r²SCAN relaxation of the perfect supercell, and band edges in the primitive cell, in our DFT code (144 atoms): 17 s on 32 vCPUs (AMD EPYC)."]}